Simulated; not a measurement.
{"formula": "C12H11NO2S", "space_group": "P-1", "property": "refractive index and optical absorption", "method": {"name": "r²SCAN+rVV10 by independent particles, moved to HSE06's gap, without excitons, local fields, phonons or spin–orbit coupling", "program": "dft", "known_error": "In our tests on three crystals of molecules or rare-gas atoms the refractive index was 6 to 9% too high, partly because their relaxed cells are denser than the measured ones."}, "notes": ["Local fields, which are strong in a molecule or a molecular ion, would lower the index most along its bonds, and can halve the birefringence, though they hardly changed a carbonate's.", "The onsets rest on HSE06's gap, which is too narrow in such crystals, and leave out excitons, which lower a real edge and so take back much of that error, or reverse it. In our two tests, that gap lay 0.3 and 0.4 eV above the measured edge of absorption.", "Coordinates of k are in the reciprocal axes of the conventional cell.", "The remaining notes are on the crystal's structure and ground state.", "In a crystal of molecules, the gap in r²SCAN+rVV10 was typically 35 to 45% narrower than by G₀W₀ in our tests."], "structure": {"cell": {"a": 7.693, "b": 7.828, "c": 9.915, "alpha": 99.85, "beta": 96.85, "gamma": 106.06}, "sites": [["C", "2i", 0.0427, 0.3868, 0.3069], ["C", "2i", 0.0613, 0.6718, 0.8045], ["C", "2i", 0.169, 0.4495, 0.4327], ["C", "2i", 0.1864, 0.3282, 0.5192], ["C", "2i", 0.227, 0.0937, 0.6977], ["C", "2i", 0.2668, 0.5945, 1.0171], ["C", "2i", 0.2688, 0.7599, 0.3929], ["C", "2i", 0.2832, 0.6313, 0.4744], ["C", "2i", 0.3408, 0.2083, 0.1492], ["C", "2i", 0.3155, 0.3845, 0.6404], ["C", "2i", 0.4137, 0.6889, 0.5978], ["C", "2i", 0.4322, 0.5668, 0.6796], ["H", "2i", 0.0981, 0.1891, 0.4885], ["H", "2i", 0.0842, 0.089, 0.7017], ["H", "2i", 0.1501, 0.4928, 0.0373], ["H", "2i", 0.2567, 0.2055, 0.052], ["H", "2i", 0.253, 0.1553, 0.2206], ["H", "2i", 0.238, 0.022, 0.5959], ["H", "2i", 0.2772, 0.0316, 0.778], ["H", "2i", 0.3366, 0.5348, 0.9416], ["H", "2i", 0.3623, 0.6606, 0.1141], ["H", "2i", 0.4329, 0.1262, 0.1296], ["H", "2i", 0.4986, 0.1713, 0.3738], ["O", "2i", 0.3431, 0.2778, 0.7283], ["O", "2i", 0.4449, 0.3945, 0.2024], ["N", "2i", 0.2594, 0.8705, 0.3303], ["S", "2i", 0.1937, 0.7746, 0.9581]], "relaxed_in": "r²SCAN+rVV10", "starting_structure": "a measured one from the Crystallography Open Database"}, "values": {"refractive_index_at_long_wavelengths": 1.87, "electronic_permittivity": 3.5, "refractive_index_at_589_nm": 1.98, "refractive_index_at_589_nm_by_polarisation": {"at 29° from a": 1.54, "at 21° from b": 1.98, "at 39° from c": 2.34}, "birefringence_at_long_wavelengths": 0.648, "birefringence_at_589_nm": 0.807, "abbe_number": 8.8, "onset_of_direct_absorption_at_1_per_μm_eV": 3.26, "onset_above_band_gap_eV": 0.1, "onset_of_direct_absorption_at_10_per_μm_eV": 3.39, "direct_absorption_at_589_nm_per_μm": 0, "efficiency_of_an_ideal_solar_cell_0.5_μm_thick_by_direct_absorption_percent": 2.2}, "ground_state": {"method": "r²SCAN+rVV10", "program": "dft", "energy_above_hull_meV_per_atom": 324, "magnetic_order": "none"}, "notes_on_the_results": {"notes": ["Every transition is moved up by 0.66 eV, which makes the least direct gap 3.23 eV, as in HSE06. The band gap in HSE06 is 3.16 eV, and without phonons nothing is absorbed between the two.", "The transition across r²SCAN+rVV10's least direct gap, at a point near k = (−0.54, 0.34, 0.48), is forbidden or nearly so: its Kane energy 2|p|²/m is under 0.01 eV. The first transition at that point whose mean Kane energy is 1 eV or more lies 0.29 eV higher.", "Some polarisation reaches 1 per μm at 3.24 eV, and at 3.44 eV all of them do, a spread of 0.19 eV. The first polarisation lies at 58° from c and the last at 32° from c, 85° apart.", "Up to 10 eV, the mean ε₂, smoothed by 0.1 eV, has 5 peaks, of which the lowest in energy and the most prominent are 6.1 at 3.5 eV, 5.8 at 4.4 eV, 3.1 at 5.0 eV and 2.4 at 6.7 eV.", "Sunlight (AM1.5G) offers 1.2 mA/cm² above the band gap of 3.16 eV, of which a film 500 nm thick on a mirror, with no reflection at its front, absorbs 0.9 by direct transitions. With only the radiative loss of a perfect absorber with that gap, a film's efficiency would be 2.2%.", "The remaining notes are on the crystal's structure and ground state.", "Its volume ends 7% smaller than in the measured structure from which it began. The calculation leaves out thermal and zero-point expansion."]}, "run_times": {"this_property": ["HSE06 single point with band energies (54 atoms, 18 k-points, bands at 7 k-points): 24 s on 32 vCPUs (AMD EPYC).", "r²SCAN+rVV10 single point with independent-particle optics (54 atoms, 36 k-points, 18-point k-mesh for the optics, 215 bands, k·p interpolation between the k-points): 64 s on 16 vCPUs (Intel Xeon).", "r²SCAN+rVV10 single point with independent-particle optics (54 atoms, 36 k-points, 1 k-point for the optics, 77 empty bands): 35 s on 16 vCPUs (AMD EPYC).", "Together these used 39 vCPU-minutes."]}}